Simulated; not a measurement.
{"formula": "Sr3Sn5S12", "space_group": "Ia-3d", "property": "band gap", "method": {"name": "HSE06, without phonons or spin–orbit coupling, but for the values that name the coupling", "program": "dft", "known_error": "In our tests HSE06 closed several narrow gaps, of up to 0.3 eV, and an optical one of 0.75 eV. A zero can also be false where the real crystal has a lower symmetry."}, "notes": ["The calculation keeps the crystal's symmetry, so it could miss a gap that needs orbitals or charges to order, or atoms to pair."], "values": {"band_gap_eV": 0.0, "band_gap_with_spin_orbit_eV": 0.0}, "structure": {"cell": {"a": 16.049}, "sites": [["Sr", "24c", 0.125, 0, 0.25], ["Sn", "16a", 0, 0, 0], ["Sn", "24d", 0.375, 0, 0.25], ["S", "96h", 0.0284, 0.0613, 0.6522]], "relaxed_in": "r²SCAN+rVV10", "starting_structure": "a calculated one from the Alexandria database"}, "ground_state": {"method": "r²SCAN+rVV10", "program": "dft", "energy_above_hull_meV_per_atom": 60, "band_gap_eV": 0.0, "band_gap_with_spin_orbit_eV": 0.0, "magnetic_order": "none"}, "notes_on_the_results": {"notes": ["When HSE06 is made self-consistent with spin–orbit coupling, any gap is still under 0.05 eV.", "The remaining notes are on the crystal's structure and ground state.", "The ground state's Fermi level lies about 0.7 eV above a gap of about 0.9 eV, with 8 electrons between them for every 80 atoms."]}, "run_times": {"this_property": ["HSE06 single point with band energies (80 atoms, 2 k-points, bands at 1 k-point): 1.7 min on 32 vCPUs (Intel Xeon).", "HSE06 single point (80 atoms, 2×2×2 k-mesh): 95 s on 32 vCPUs (Intel Xeon).", "HSE06+SOC single point (80 atoms, 2×2×2 k-mesh): 32 min on 32 vCPUs (Intel Xeon).", "Together these used 19 vCPU-hours."]}}